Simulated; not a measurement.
{"series": "F at the O vacancy of amorphous Al₂O₃ in a stack of amorphous HfO₂ on amorphous Al₂O₃, by its depth at interface 1, amorphous HfO₂ under amorphous Al₂O₃", "what_changes": "its depth, and with it the local bonds and strain, which differ from site to site", "about": "These values are gathered from the members' own records, and the series may have further members that aren't given here. A pair of members is compared in the methods that have both. The methods disagree on it if two put it in opposite orders, each by more than any stated margin, and it's otherwise too close to tell if one is within that margin. Signs are counted likewise. A percentage is null where the mean size is within the margin. Agreement between methods doesn't show that they're right.", "quantities": [{"quantity": "the binding energy against the free atoms or radicals, in eV, with the Fermi level at mid-gap in amorphous HfO₂", "methods_and_checks": ["Plane-wave PAW DFT, with waves that fade out about a cutoff of 510 eV and end at 561, the one k-point (¼, ¼, ¼) and 0.01 eV of Gaussian smearing. The meta-GGA r²SCAN and the screened hybrid HSE06 each relaxed all the atoms, at a fixed lattice. The learned potential PET-MAD proposed the forms. Each defect is in its lowest held charge, and a group such as OH is whole unless a note says otherwise. A layer's band edges are calculated apart, in the same functional on a k-mesh, and lined up by the potential at its inner atoms. They are the bulk material's, and lack a thin layer's confinement, though a monolayer's are those of the lone sheet. A crystal's have r²SCAN's shift from spin–orbit coupling, which nothing else has, and a glass's lie in the tails of its bands. Against 10 measured activation energies of H₂'s reaction with dangling bonds and of the H's loss, with zero-point terms, HSE06 was 0.35 eV off on average (16% of their size). That missed our marks, but beat predicting no change between like cases. The others' mean misses were: HISS 0.36 eV (17%), r²SCAN 0.39 eV (18%). At the Si and Ge of a channel, its barriers counted from H₂ in the gas were on average 0.33 eV too low (21%), and its energies to free an H atom 0.48 eV too high (18%). Some of the measured barriers count from H₂ dissolved in the oxide, which could move that first error by 0.1 eV (6%) either way. Those are all in Si, SiGe, SiC or SiO₂, and no other material's, passivant's or step's energy was checked. r²SCAN's anharmonic X–H stretches were on average 2.6% from 12 measured ones, some of them on free surfaces. That failed our check, as it did no better between like cases than predicting no change. Against 10 measured levels of dangling bonds at Si and SiC under SiO₂, HSE06 was 0.58 eV off on average (28% of the gap). That failed our check, as it did no better between like cases than predicting no change. On Si its +1/0 levels were on average 0.31 eV too low (28%), and its 0/−1 levels 0.13 eV too high (12%). On SiC those of a C adatom over a second-layer C, which may not be the measured centre, were 2.01 eV too high (62%). Against 46 measured levels of main-group defects in bulk crystals, placed in the middle of such stacks' channels, HSE06 gave a value for 43, and was 0.13 eV off on average (7% of the gap). That missed our marks, but beat predicting no change between like cases. Against 24 measured levels of transition metals placed likewise, HSE06 was 0.18 eV off on average (13% of the gap). That passed our check. Against 9 measured levels in insulators, which are less surely assigned, HSE06 gave a value for 7, and was 0.54 eV off on average (8% of the insulator's calculated gap), mostly too low. That missed our marks, but beat predicting no change between like cases. Against 36 measured valence offsets at insulators, HSE06 was 0.73 eV off on average (36% of their size), mostly too low. That missed our marks, but beat predicting no change between like cases. HSE06's isotropic hyperfine couplings were a median of 22% from 9 measured ones. That missed our marks, but beat predicting no change between like cases. For amorphous HfO₂ on amorphous Al₂O₃, the HSE06 barrier for electrons from amorphous HfO₂ into amorphous Al₂O₃, as a mean over its interfaces, is 0.35 eV (126%) under the difference of their measured barriers on Si, and has the opposite sign, so which side's band edge is the higher is probably wrong here."], "members": [{"member": "at a depth of 0.1 Å (O88, which was bonded to two Al and one Hf)", "note": "At mid-gap HSE06 has the charge +2 when bare, and +1 with the passivant. Bare: In charge +1 the atoms ended in different forms in HSE06 and r²SCAN, so part of their difference is one of structure. ", "HSE06": 4.87, "HISS": 4.83, "r²SCAN": 5.43}, {"member": "at a depth of 0.9 Å (O201, which was bonded to two Al and one Hf)", "note": "At mid-gap HSE06 has the charge +2 when bare, and +1 with the passivant. Bare: In charge +2 the atoms ended in different forms in HSE06 and r²SCAN, so part of their difference is one of structure.", "HSE06": 6.19, "HISS": 6.19, "r²SCAN": 6.76}, {"member": "at a depth of 1.9 Å (O228, which was bonded to three Al)", "note": "At mid-gap HSE06 has the charge +2 when bare, and +1 with the passivant.", "HSE06": 5.6, "HISS": 5.63, "r²SCAN": 6.18}, {"member": "at a depth of 5.0 Å (O63, which was bonded to three Al)", "note": "At mid-gap HSE06 has the charge +2 when bare, and +1 with the passivant. Bare: In HSE06's charge +2 and +1 the atoms that have moved or rebonded reach nearly or right across the cell, so that form may need its own periodic images. Bare: In HSE06 these atoms have left their sites in the clean stack, by up to 1.6 Å: in charge +2 and +1, O82 and O88. The energies and levels of such a charge include that rearrangement. Bare: In charge 0 the atoms ended in different forms in HSE06 and r²SCAN, so part of their difference is one of structure. Bare: In HSE06's charge +2 and +1 the stack has rebonded well beyond the defect, and an atom over 5 Å away has moved by over 1 Å. Its energy and levels include that rearrangement. Bare: In HSE06 the far atoms' potential fits the model of charge +2 and +1 poorly, so its correction is less sure.", "HSE06": 5.77, "HISS": 5.74, "r²SCAN": 6.35}], "agreement": {"margin": 0.05, "all methods": {"on_each_member's_sign": {"agree": 4, "disagree": 0}, "on_each_pair's_order": {"agree": 6, "disagree": 0}}, "HISS against HSE06": {"on_each_member's_sign": {"agree": 4, "disagree": 0}, "on_each_pair's_order": {"agree": 6, "disagree": 0}, "mean_difference": -0.01, "mean_absolute_difference_as_percent_of_the_mean_size": 0.4, "mean_absolute_difference_in_changes_between_members_as_percent_of_their_mean_size": 5.8}, "r²SCAN against HSE06": {"on_each_member's_sign": {"agree": 4, "disagree": 0}, "on_each_pair's_order": {"agree": 6, "disagree": 0}, "mean_difference": 0.572, "mean_absolute_difference_as_percent_of_the_mean_size": 10.2, "mean_absolute_difference_in_changes_between_members_as_percent_of_their_mean_size": 1.7}}}, {"quantity": "the energy that passivation takes up, in eV, with atoms exchanged with their elements and the Fermi level at mid-gap in amorphous HfO₂", "methods_and_checks": ["Plane-wave PAW DFT, with waves that fade out about a cutoff of 510 eV and end at 561, the one k-point (¼, ¼, ¼) and 0.01 eV of Gaussian smearing. The meta-GGA r²SCAN and the screened hybrid HSE06 each relaxed all the atoms, at a fixed lattice. The learned potential PET-MAD proposed the forms. Each defect is in its lowest held charge, and a group such as OH is whole unless a note says otherwise. A layer's band edges are calculated apart, in the same functional on a k-mesh, and lined up by the potential at its inner atoms. They are the bulk material's, and lack a thin layer's confinement, though a monolayer's are those of the lone sheet. A crystal's have r²SCAN's shift from spin–orbit coupling, which nothing else has, and a glass's lie in the tails of its bands. Against 10 measured activation energies of H₂'s reaction with dangling bonds and of the H's loss, with zero-point terms, HSE06 was 0.35 eV off on average (16% of their size). That missed our marks, but beat predicting no change between like cases. The others' mean misses were: HISS 0.36 eV (17%), r²SCAN 0.39 eV (18%). At the Si and Ge of a channel, its barriers counted from H₂ in the gas were on average 0.33 eV too low (21%), and its energies to free an H atom 0.48 eV too high (18%). Some of the measured barriers count from H₂ dissolved in the oxide, which could move that first error by 0.1 eV (6%) either way. Those are all in Si, SiGe, SiC or SiO₂, and no other material's, passivant's or step's energy was checked. r²SCAN's anharmonic X–H stretches were on average 2.6% from 12 measured ones, some of them on free surfaces. That failed our check, as it did no better between like cases than predicting no change. Against 10 measured levels of dangling bonds at Si and SiC under SiO₂, HSE06 was 0.58 eV off on average (28% of the gap). That failed our check, as it did no better between like cases than predicting no change. On Si its +1/0 levels were on average 0.31 eV too low (28%), and its 0/−1 levels 0.13 eV too high (12%). On SiC those of a C adatom over a second-layer C, which may not be the measured centre, were 2.01 eV too high (62%). Against 46 measured levels of main-group defects in bulk crystals, placed in the middle of such stacks' channels, HSE06 gave a value for 43, and was 0.13 eV off on average (7% of the gap). That missed our marks, but beat predicting no change between like cases. Against 24 measured levels of transition metals placed likewise, HSE06 was 0.18 eV off on average (13% of the gap). That passed our check. Against 9 measured levels in insulators, which are less surely assigned, HSE06 gave a value for 7, and was 0.54 eV off on average (8% of the insulator's calculated gap), mostly too low. That missed our marks, but beat predicting no change between like cases. Against 36 measured valence offsets at insulators, HSE06 was 0.73 eV off on average (36% of their size), mostly too low. That missed our marks, but beat predicting no change between like cases. HSE06's isotropic hyperfine couplings were a median of 22% from 9 measured ones. That missed our marks, but beat predicting no change between like cases. For amorphous HfO₂ on amorphous Al₂O₃, the HSE06 barrier for electrons from amorphous HfO₂ into amorphous Al₂O₃, as a mean over its interfaces, is 0.35 eV (126%) under the difference of their measured barriers on Si, and has the opposite sign, so which side's band edge is the higher is probably wrong here."], "members": [{"member": "at a depth of 0.1 Å (O88, which was bonded to two Al and one Hf)", "note": "At mid-gap HSE06 has the charge +2 when bare, and +1 with the passivant. Bare: In charge +1 the atoms ended in different forms in HSE06 and r²SCAN, so part of their difference is one of structure. ", "HSE06": -4.09, "HISS": -4.18, "r²SCAN": -4.57}, {"member": "at a depth of 0.9 Å (O201, which was bonded to two Al and one Hf)", "note": "At mid-gap HSE06 has the charge +2 when bare, and +1 with the passivant. Bare: In charge +2 the atoms ended in different forms in HSE06 and r²SCAN, so part of their difference is one of structure.", "HSE06": -5.41, "HISS": -5.54, "r²SCAN": -5.9}, {"member": "at a depth of 1.9 Å (O228, which was bonded to three Al)", "note": "At mid-gap HSE06 has the charge +2 when bare, and +1 with the passivant.", "HSE06": -4.83, "HISS": -4.98, "r²SCAN": -5.32}, {"member": "at a depth of 5.0 Å (O63, which was bonded to three Al)", "note": "At mid-gap HSE06 has the charge +2 when bare, and +1 with the passivant. Bare: In HSE06's charge +2 and +1 the atoms that have moved or rebonded reach nearly or right across the cell, so that form may need its own periodic images. Bare: In HSE06 these atoms have left their sites in the clean stack, by up to 1.6 Å: in charge +2 and +1, O82 and O88. The energies and levels of such a charge include that rearrangement. Bare: In charge 0 the atoms ended in different forms in HSE06 and r²SCAN, so part of their difference is one of structure. Bare: In HSE06's charge +2 and +1 the stack has rebonded well beyond the defect, and an atom over 5 Å away has moved by over 1 Å. Its energy and levels include that rearrangement. Bare: In HSE06 the far atoms' potential fits the model of charge +2 and +1 poorly, so its correction is less sure.", "HSE06": -4.99, "HISS": -5.09, "r²SCAN": -5.49}], "agreement": {"margin": 0.05, "all methods": {"on_each_member's_sign": {"agree": 4, "disagree": 0}, "on_each_pair's_order": {"agree": 6, "disagree": 0}}, "HISS against HSE06": {"on_each_member's_sign": {"agree": 4, "disagree": 0}, "on_each_pair's_order": {"agree": 6, "disagree": 0}, "mean_difference": -0.117, "mean_absolute_difference_as_percent_of_the_mean_size": 2.4, "mean_absolute_difference_in_changes_between_members_as_percent_of_their_mean_size": 5.1}, "r²SCAN against HSE06": {"on_each_member's_sign": {"agree": 4, "disagree": 0}, "on_each_pair's_order": {"agree": 6, "disagree": 0}, "mean_difference": -0.49, "mean_absolute_difference_as_percent_of_the_mean_size": 10.1, "mean_absolute_difference_in_changes_between_members_as_percent_of_their_mean_size": 1.5}}}]}